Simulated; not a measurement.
{"formula": "Pb4O(BO3)(PO4)", "space_group": "P2_1/c", "property": "spin–orbit splittings at the band edges", "method": {"name": "r²SCAN with spin–orbit coupling", "program": "dft", "known_error": "In our tests on 11 semiconductors with no atom heavier than tellurium, r²SCAN's split-off energies were typically 5% under the measured ones (in Carrier and Wei, arXiv:cond-mat/0403409), while its gaps are usually too narrow, and its spin splittings have had only one test against measurement (Sakano et al., arXiv:1205.3005)."}, "notes": ["The bands, and so the gap, were made self-consistent with spin–orbit coupling, with no atom moved.", "The crystal has an inversion, which with time reversal keeps every level twofold, so no band's spins are split.", "Coordinates of k are in the reciprocal axes of the conventional cell.", "The remaining notes are on the crystal's structure and ground state.", "The gap in r²SCAN is typically 20 to 30% too narrow, by our tests.", "With spin–orbit coupling a gap in r²SCAN is usually too narrow, so it needn't be nearer the real one than the gap without."], "caution": "The crystal's structure or ground state is in some doubt; see the notes after the results.", "values": {"r²SCAN_gap_without_the_coupling_eV": 3.25, "r²SCAN_gap_with_the_coupling_eV": 3.02, "valence_top_at": "near k = (0.5, 0.25, 0)", "conduction_bottom_at": "Γ", "valence_spin_splitting_meV": 0, "valence_spin_splitting_coefficient_α_eV_Å": 0, "conduction_spin_splitting_meV": 0, "conduction_spin_splitting_coefficient_α_eV_Å": 0}, "structure": {"cell": {"a": 10.202, "b": 7.029, "c": 13.004, "beta": 112.93}, "sites": [["Pb", "4e", 0.0465, 0.1966, 0.4247], ["Pb", "4e", 0.2594, 0.0086, 0.7938], ["Pb", "4e", 0.2724, 0.5085, 0.7688], ["Pb", "4e", 0.3662, 0.7278, 0.0674], ["B", "4e", 0.0398, 0.7396, 0.3585], ["P", "4e", 0.3974, 0.2503, 0.1031], ["O", "4e", 0.0251, 0.126, 0.5983], ["O", "4e", 0.0347, 0.0973, 0.2123], ["O", "4e", 0.1851, 0.7484, 0.8859], ["O", "4e", 0.2098, 0.7202, 0.1639], ["O", "4e", 0.2941, 0.0821, 0.0917], ["O", "4e", 0.3242, 0.1093, 0.5055], ["O", "4e", 0.4323, 0.1417, 0.7141], ["O", "4e", 0.4627, 0.6767, 0.4022]], "relaxed_in": "r²SCAN", "starting_structure": "a measured one from the Crystallography Open Database"}, "ground_state": {"method": "r²SCAN", "program": "dft", "energy_above_hull_meV_per_atom": 0, "magnetic_order": "none"}, "notes_on_the_results": {"notes": ["Without the coupling, neither edge is a threefold level that lies clear of the other bands, so no split-off energy is given.", "The remaining notes are on the crystal's structure and ground state.", "The ground state's band edges weren't searched for again with spin–orbit coupling, so its gap with that may be too wide."]}, "run_times": {"this_property": ["r²SCAN+SOC single point with band energies (56 atoms, 12 k-points, with a search for the band edges over many further k-points): 70 s on 16 vCPUs (AMD EPYC)."]}}